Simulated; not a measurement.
{"material": "amorphous Al₄₇Si₂₉P₁₅Li₉ oxide", "nominal_atomic_percent": {"Al": 17.38, "Li": 3.33, "O": 63.03, "P": 5.55, "Si": 10.72}, "how_its_cells_were_made": "The learned potential PET-MAD-S 1.6 cooled 6 melts of about 100 atoms (starting temperature 4000 to 4400 K) at 110 to 120 K/ps, with its pressure corrected to DFT's, to 45% of their starting temperature, and then to 300 K in a few ps. VASP, in r²SCAN+rVV10 without spin, then relaxed each glass's atoms and volume at 0 K. Springs kept the hot anions from pairing. So fast a quench leaves more disorder than a real glass has, and the composition may really crystallise or unmix.", "cell": "Number 6 of 6. One cell's values scatter about the glass's.", "atoms_in_the_cell": {"Al": 18, "Li": 3, "O": 63, "P": 5, "Si": 11}, "structure": {"method": "A learned potential's quench, last relaxed in r²SCAN+rVV10 by our DFT code.", "cubic_cell_side_angstrom": 11.197, "positions_angstrom": {"Al": [[5.72, 4.25, 3.0], [1.87, 8.01, 9.64], [2.97, 2.88, 2.82], [6.67, 9.09, 8.94], [6.91, 8.28, 5.89], [0.11, 3.64, 4.18], [4.09, 10.69, 2.91], [9.96, 5.07, 6.54], [9.99, 3.22, 1.87], [9.07, 8.04, 7.95], [8.62, 10.0, 0.29], [6.3, 5.26, 7.59], [3.93, 9.3, 5.61], [4.39, 3.72, 0.13], [1.42, 3.25, 0.11], [8.26, 1.02, 9.49], [9.23, 1.42, 4.49], [2.05, 10.68, 10.03]], "Li": [[6.08, 2.61, 8.86], [6.07, 11.11, 0.02], [3.43, 5.83, 3.39]], "O": [[10.98, 6.88, 1.41], [6.3, 2.67, 3.59], [9.64, 8.66, 0.11], [6.6, 3.59, 7.09], [5.83, 11.19, 3.48], [9.24, 6.11, 10.73], [0.74, 9.91, 6.1], [6.92, 6.34, 6.3], [3.45, 7.79, 6.52], [3.78, 10.6, 6.81], [0.1, 4.4, 5.69], [6.73, 5.3, 4.01], [4.8, 1.47, 5.5], [8.42, 0.22, 3.57], [1.39, 2.89, 3.35], [5.56, 8.96, 5.25], [1.87, 2.82, 9.71], [7.38, 9.88, 1.55], [5.4, 8.0, 8.13], [9.91, 1.4, 9.72], [5.45, 9.51, 10.22], [9.09, 3.69, 7.37], [7.07, 5.32, 9.15], [4.05, 4.06, 3.45], [10.68, 0.97, 5.28], [4.61, 5.73, 7.53], [0.42, 7.29, 10.13], [9.88, 2.71, 3.52], [5.86, 3.5, 1.13], [4.5, 2.92, 9.81], [1.52, 9.51, 8.74], [2.76, 9.15, 10.77], [10.82, 4.7, 2.53], [9.52, 0.23, 0.77], [3.33, 0.57, 9.81], [3.13, 7.12, 8.91], [7.88, 7.81, 9.4], [7.91, 7.54, 4.56], [4.54, 7.74, 0.78], [0.49, 0.44, 7.71], [7.12, 2.07, 10.39], [5.27, 5.89, 2.16], [3.28, 9.79, 4.06], [7.7, 1.6, 7.93], [8.45, 3.34, 1.16], [6.87, 1.11, 1.47], [2.97, 3.13, 1.01], [2.12, 1.09, 5.63], [7.66, 8.99, 7.3], [1.81, 5.98, 2.6], [8.1, 2.19, 5.59], [10.21, 9.29, 8.18], [4.48, 5.46, 11.02], [0.94, 4.91, 0.45], [3.5, 2.0, 7.64], [4.37, 10.35, 1.23], [0.77, 0.12, 10.93], [11.12, 2.4, 0.7], [9.66, 6.53, 7.42], [8.91, 5.25, 5.1], [3.9, 1.34, 3.04], [6.71, 6.6, 0.22], [7.76, 10.52, 9.89]], "P": [[5.26, 6.39, 0.74], [0.64, 5.64, 1.77], [7.94, 2.78, 6.97], [7.67, 6.06, 4.89], [4.14, 7.19, 7.74]], "Si": [[4.32, 9.21, 0.11], [7.26, 11.13, 2.55], [3.22, 2.08, 9.23], [0.34, 9.99, 7.7], [3.55, 0.94, 6.42], [7.15, 2.53, 0.75], [10.36, 7.27, 11.13], [10.64, 0.97, 11.08], [0.73, 0.4, 6.05], [7.76, 6.36, 10.15], [5.28, 1.53, 3.99]]}}, "density": {"method": "The volume that VASP's r²SCAN+rVV10 gave after the learned potential's quench.", "known_error": "It was 4% from the measured density (root mean square) in 45 oxide glasses and dense films.", "g_per_cm3": 2.34}, "thermal_conductivity": {"method": "Calculated by the harmonic theory of Allen and Feldman, in r²SCAN+rVV10 without spin, by our plane-wave PAW DFT code. That relaxed the cell's atoms again at its volume, to 0.003 eV/Å, and found its force constants by perturbation theory, at 500 eV and Γ. They were interpolated to 4×4×4 wavevectors, with the long-ranged forces of the Born charges. A mode's diffusivity sums its couplings to the others by the heat flux, and we gave that sum's delta function a Gaussian's standard deviation of 1.5 meV, which is four spacings of the lower half of the modes. The modes have Bose–Einstein statistics, and the structure is frozen at every temperature. Anharmonicity, the long free paths of sound waves, any electrons' heat and a film's interfaces are left out.", "known_error": "It usually reads low, and it failed its check on films. For about 55 bulk oxide glasses at room temperature, it gave a median 0.8 of the measured value, and 0.65 to 1.1 for eight in ten. About a quarter of those were measured as diffusivities, which we multiplied by our own heat capacities. For 19 oxide and nitride films the median was 0.8 too, but that range was 0.5 to 1.6, and it predicted the changes between one laboratory's films no better than assuming none. In–Zn and In–Ga–Zn oxides read 0.45 to 0.75, and no oxide of Hf or Zr could be checked. Other temperatures are nearly unchecked, and the cold values can be much lower still, as Si₃N₄'s was at 100 K.", "at_300_k_w_per_m_k": 0.815, "along_x_y_and_z_at_300_k_w_per_m_k": [0.883, 0.75, 0.812], "by_temperature_w_per_m_k": {"100 K": 0.388, "150 K": 0.55, "200 K": 0.667, "250 K": 0.752, "300 K": 0.815, "400 K": 0.9, "500 K": 0.953, "600 K": 0.986}}, "dielectric_response": {"method": "Perturbation theory in r²SCAN+rVV10 by our DFT code, on a shifted 2×2×2 mesh, with the ions' part from the harmonic modes at Γ. One soft mode can dominate that part in a cell.", "known_error": "These weren't themselves checked against measurements. In 356 oxide cells both constants were a median 2% above those of a method in VASP, whose static constant erred by about 25% against measured oxides. That one was 1.6 to 1.8 times too high for five of nine films with much La or Zr, and only 0.4 to 0.6 of the four highest measured constants, those of Nb₂O₅, SrTa₂O₆, LaLuO₃ and a bismuth borate.", "electronic_dielectric_constant": 2.25, "static_dielectric_constant": 4.83, "mean_born_charges_e": {"Al": 2.63, "Li": 1.06, "O": -1.6, "P": 3.37, "Si": 3.06}}, "run_times": ["r²SCAN+rVV10 relaxation, perturbation theory with a field and Allen–Feldman sums in our DFT code (100 atoms): 572 s on 16 vCPUs (Intel Xeon)."]}